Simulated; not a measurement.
{"formula": "TiZn15", "space_group": "P-6m2", "property": "electric field gradients and quadrupole couplings", "method": {"name": "r²SCAN", "program": "dft", "known_error": "In our tests on 74 crystals, 83 quadrupole couplings of various elements lay typically 10% from the measured ones, and within 25% four times in five, though small ones can be far off."}, "notes": ["The gradients are for atoms at rest. Vzz is the tensor's principal value of largest size. A coupling is the size of eQVzz/h, for the isotope's tabulated quadrupole moment Q (Stone, IAEA, INDC(NDS)-0833, 2021). A site's number counts its element's sites in the structure's order."], "caution": "Some of these results are doubtful; see the notes after them.", "structure": {"cell": {"a": 5.565, "c": 8.575}, "sites": [["Ti", "1a", 0, 0, 0], ["Zn", "1b", 0, 0, 0.5], ["Zn", "2h", "1/3", "2/3", 0.2435], ["Zn", "3j", 0.5049, 0.4951, 0], ["Zn", "3k", 0.4979, 0.5021, 0.5], ["Zn", "6n", 0.8344, 0.1656, 0.2531]], "relaxed_in": "r²SCAN", "starting_structure": "a calculated one from the Alexandria database"}, "values": {"sites": {"Ti": {"Vzz_1e21_V_per_m2": 0.4, "asymmetry": 0.0, "isotope": "49Ti", "quadrupole_coupling_size_MHz": 2.42, "highest_NQR_line_MHz": 0.518}, "Zn1": {"Vzz_1e21_V_per_m2": 0.33, "asymmetry": 0.0, "Vzz_axis": "along c", "isotope": "67Zn", "quadrupole_coupling_size_MHz": 0.962, "highest_NQR_line_MHz": 0.289}, "Zn2": {"Vzz_1e21_V_per_m2": -1.12, "asymmetry": 0.0, "Vzz_axis": "along c", "isotope": "67Zn", "quadrupole_coupling_size_MHz": 3.32, "highest_NQR_line_MHz": 0.996}, "Zn3": {"Vzz_1e21_V_per_m2": -5.55, "asymmetry": 0.17, "Vzz_axis": "at right angles to c (towards a neighbouring Ti)", "isotope": "67Zn", "quadrupole_coupling_size_MHz": 16.4, "highest_NQR_line_MHz": 4.88}, "Zn4": {"Vzz_1e21_V_per_m2": -1.26, "asymmetry": 0.66, "Vzz_axis": "along c", "isotope": "67Zn", "quadrupole_coupling_size_MHz": 3.72, "highest_NQR_line_MHz": 1.04}, "Zn5": {"Vzz_1e21_V_per_m2": -2.74, "asymmetry": 0.25, "Vzz_axis": "towards a neighbouring Ti", "isotope": "67Zn", "quadrupole_coupling_size_MHz": 8.08, "highest_NQR_line_MHz": 2.39}}}, "ground_state": {"method": "r²SCAN", "program": "dft", "energy_above_hull_meV_per_atom": 44, "magnetic_order": "none"}, "notes_on_the_results": {"notes": ["At Zn1, a coarser mesh of k-points changes the gradient by 21%.", "At Ti, a coarser mesh of k-points may change the gradient by up to a quarter, or by 0.04 × 10²¹ V/m² where it is small."]}, "run_times": {"this_property": ["r²SCAN single point with electric field gradients (16 atoms, 1,152 k-points): 25 s on 16 vCPUs (AMD EPYC).", "r²SCAN single point with electric field gradients (16 atoms, 486 k-points): 54 s on 4 vCPUs (AMD EPYC).", "Together these used 10 vCPU-minutes."]}}